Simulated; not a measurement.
{"formula": "CdMoTeO6", "space_group": "P-42_1m", "property": "the band gap in LAK, TASK, mTASK or HLE17, semilocal stand-ins for a hybrid", "method": {"name": "a meta-GGA made for gaps, starting from the crystal as relaxed in r²SCAN+rVV10", "program": "VASP 6.6.1", "settings": {"functional": "HLE17"}, "run_in": "HLE17", "in_general": "Each meta-GGA is self-consistent on the ground state's structure and magnetic order, without spin–orbit coupling. Against measured gaps, our mean signed errors for s–p semiconductors and for insulators over 4.5 eV were: TASK +0.1 and −0.5 eV, mTASK +0.4 and +0.5, LAK −0.2 and −2.4, HLE17 −0.3 and −1.7, and r²SCAN −0.6 and −2.5. All were low for oxides with empty d shells, and TASK averaged −0.7 in oxides and fluorides. VASP gives the levels, and our own scripts find the band edges. Any check in GPAW calls Libxc through a wrapper of our own for LAK and HLE17, and makes some of its PAW files afresh.", "caveats": ["HLE17's authors scaled its exchange and correlation empirically, partly to match semiconductors' measured band gaps, and this crystal may have been among those used."]}, "values": {"band_gap_in_HLE17_in_eV": 3.26, "excess_of_the_least_direct_gap_over_the_band_gap_in_HLE17_in_eV": 0.13}, "structure": {"cell": {"a": 5.261, "c": 8.991}, "sites": [["Cd", "2a", 0, 0, 0], ["Mo", "2c", 0, 0.5, 0.3155], ["Te", "2c", 0, 0.5, 0.7383], ["O", "4e", 0.1821, 0.6821, 0.4321], ["O", "4e", 0.2823, 0.7823, 0.7869], ["O", "4e", 0.306, 0.806, 0.1258]], "relaxed_in": "r²SCAN+rVV10", "starting_structure": "a measured one from the Crystallography Open Database"}, "notes_on_the_results": {"notes": ["Band gap in HLE17, by VASP, on the structure that r²SCAN+rVV10 gave: 3.26 eV, indirect, from Γ to a point near k = (0.45, 0, 0.48). The least direct gap is 3.39 eV, at a point near k = (0.41, 0.06, 0.5). Here k is in the reciprocal axes of the conventional cell.", "Band gap in r²SCAN+rVV10 itself, by our DFT code in the ground state: 3.46 eV, indirect, from a point near k = (0.21, 0, 0.5) to a point near k = (0.46, 0, 0.5)."]}, "run_times": {"this_calculation": ["VASP, HLE17 ground state and band-edge search (18 atoms, 36 k-points): 5.4 min on 16 vCPUs (AMD EPYC)."]}}